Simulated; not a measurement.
{"series": "B on S's site in different crystals", "what_changes": "the host, in order of its band gap", "about": "These values are gathered from the members' own records, and the series may have further members that aren't given here. A pair of members is compared in the methods that have both. The methods disagree on it if two put it in opposite orders, each by more than any stated margin, and it's otherwise too close to tell if one is within that margin. Signs are counted likewise. A percentage is null where the mean size is within the margin. Agreement between methods doesn't show that they're right.", "quantities": [{"quantity": "the donor level, at which it stops being positive, in eV below the conduction-band bottom", "methods_and_checks": ["Each member is one guest atom in a supercell at one k-point, corrected for the cell's size, and usually by a larger cell in r²SCAN, which in narrow gaps has four. With VASP its structures were searched for in PBEsol and relaxed in r²SCAN, with rVV10 where that is named. The hybrids HSE06 and DD-RSH-CAM, in our DFT code, start mainly from those and from each other's, and r²SCAN's levels are set against HSE06's band edges, so the three aren't independent. Spin–orbit coupling is left out. Where an element has several sites, members may be on different ones. A value that isn't settled is left out, and the members' own records have further doubts. On 104 measured levels r²SCAN was 14% of the gap off on average, which passed our mark. It missed on 3d metals on a site and in Ge. On 105 measured levels HSE06 was 13% of the gap off on average, which passed our mark. It missed on 3d metals on a site, on interstitials and in Ge. On 98 measured levels DD-RSH-CAM was 16% of the gap off on average, which passed our mark. It missed on 3d metals on a site, on interstitials, in Ge, on single acceptors, on interstitial hydrogen and on 3d metals. The tests of the method as it's run here weren't blind: the calculation, and our rules for which values count, were refined after results on those cases had been seen, though nothing was fitted to them. In earlier blind tests against measurement, all three passed our mark on hydrogen and missed it on single donors, and r²SCAN passed it on 3d metals and missed it on single acceptors. A level in the gap is never negative, so the tally of signs says nothing here."], "members": [{"member": "PbS (Fm-3m)", "note": "It is (+3/−3) in each method.", "r²SCAN+rVV10": 0.34, "HSE06": 0.29, "DD-RSH-CAM": 0.19}, {"member": "MoS2 (P6_3/mmc)", "note": "None was found in each method."}, {"member": "MoS2 (R3m)", "note": "None was found in each method."}, {"member": "Ge4Se3S (P-1)", "note": "It is (+1/−1) in each method.", "r²SCAN+rVV10": 1.2, "HSE06": 1.05, "DD-RSH-CAM": 1.04}, {"member": "WS2 (P6_3/mmc)", "note": "None was found in each method. It has no larger supercell."}, {"member": "HfS2 (P-3m1)", "note": "It is (+1/−2) in each method. It was also given starting structures that our other runs suggested, which other members may have lacked.", "r²SCAN+rVV10": 0.31, "HSE06": 0.16, "DD-RSH-CAM": 0.24}, {"member": "Sb2S3 (Pnma)", "note": "It is (+1/−3) in each method.", "r²SCAN+rVV10": 0.52, "HSE06": 0.51, "DD-RSH-CAM": 0.48}, {"member": "CdS (F-43m)", "note": "It is (+1/−1) in each method.", "r²SCAN": 0.36, "HSE06": 0.25, "DD-RSH-CAM": 0.41}, {"member": "CdS (P6_3mc)", "note": "It is (+1/−1) in each method. It was also given starting structures that our other runs suggested, which other members may have lacked.", "r²SCAN+rVV10": 0.45, "HSE06": 0.32, "DD-RSH-CAM": 0.49}], "agreement": {"margin": 0.05, "all methods": {"on_each_member's_sign": {"agree": 6, "disagree": 0}, "on_each_pair's_order": {"agree": 11, "disagree": 0, "too_close_to_tell": 4}}, "DD-RSH-CAM against HSE06": {"on_each_member's_sign": {"agree": 6, "disagree": 0}, "on_each_pair's_order": {"agree": 11, "disagree": 0, "too_close_to_tell": 4}, "mean_difference": 0.045, "mean_absolute_difference_as_percent_of_the_mean_size": 21.3, "mean_absolute_difference_in_changes_between_members_as_percent_of_their_mean_size": 38.2}, "r²SCAN+rVV10 against HSE06": {"on_each_member's_sign": {"agree": 5, "disagree": 0}, "on_each_pair's_order": {"agree": 8, "disagree": 0, "too_close_to_tell": 2}, "mean_difference": 0.098, "mean_absolute_difference_as_percent_of_the_mean_size": 21.0, "mean_absolute_difference_in_changes_between_members_as_percent_of_their_mean_size": 19.0}}}, {"quantity": "the acceptor level, at which it turns negative, in eV above the valence-band top", "methods_and_checks": ["Each member is one guest atom in a supercell at one k-point, corrected for the cell's size, and usually by a larger cell in r²SCAN, which in narrow gaps has four. With VASP its structures were searched for in PBEsol and relaxed in r²SCAN, with rVV10 where that is named. The hybrids HSE06 and DD-RSH-CAM, in our DFT code, start mainly from those and from each other's, and r²SCAN's levels are set against HSE06's band edges, so the three aren't independent. Spin–orbit coupling is left out. Where an element has several sites, members may be on different ones. A value that isn't settled is left out, and the members' own records have further doubts. On 104 measured levels r²SCAN was 14% of the gap off on average, which passed our mark. It missed on 3d metals on a site and in Ge. On 105 measured levels HSE06 was 13% of the gap off on average, which passed our mark. It missed on 3d metals on a site, on interstitials and in Ge. On 98 measured levels DD-RSH-CAM was 16% of the gap off on average, which passed our mark. It missed on 3d metals on a site, on interstitials, in Ge, on single acceptors, on interstitial hydrogen and on 3d metals. The tests of the method as it's run here weren't blind: the calculation, and our rules for which values count, were refined after results on those cases had been seen, though nothing was fitted to them. In earlier blind tests against measurement, all three passed our mark on hydrogen and missed it on single donors, and r²SCAN passed it on 3d metals and missed it on single acceptors. A level in the gap is never negative, so the tally of signs says nothing here."], "members": [{"member": "PbS (Fm-3m)", "note": "It is (+3/−3) in each method.", "r²SCAN+rVV10": 0.46, "HSE06": 0.51, "DD-RSH-CAM": 0.4}, {"member": "MoS2 (P6_3/mmc)", "note": "A hydrogen-like model gives it in each method.", "r²SCAN+rVV10": 0.09, "HSE06": 0.09, "DD-RSH-CAM": 0.09}, {"member": "MoS2 (R3m)", "note": "A hydrogen-like model gives it in each method.", "r²SCAN+rVV10": 0.08, "HSE06": 0.08, "DD-RSH-CAM": 0.08}, {"member": "Ge4Se3S (P-1)", "note": "It is (+1/−1) in each method.", "r²SCAN+rVV10": 0.26, "HSE06": 0.41, "DD-RSH-CAM": 0.38}, {"member": "WS2 (P6_3/mmc)", "note": "A hydrogen-like model gives it in HSE06 and DD-RSH-CAM. It has no larger supercell.", "r²SCAN+rVV10": 0.13, "HSE06": 0.09, "DD-RSH-CAM": 0.09}, {"member": "HfS2 (P-3m1)", "note": "It is (+1/−2) in each method. It was also given starting structures that our other runs suggested, which other members may have lacked.", "r²SCAN+rVV10": 1.54, "HSE06": 1.7, "DD-RSH-CAM": 1.83}, {"member": "Sb2S3 (Pnma)", "note": "It is (+1/−3) in each method.", "r²SCAN+rVV10": 1.31, "HSE06": 1.33, "DD-RSH-CAM": 1.33}, {"member": "CdS (F-43m)", "note": "It is (+1/−1) in each method.", "r²SCAN": 1.75, "HSE06": 1.86, "DD-RSH-CAM": 2.27}, {"member": "CdS (P6_3mc)", "note": "It is (+1/−1) in each method. It was also given starting structures that our other runs suggested, which other members may have lacked.", "r²SCAN+rVV10": 1.78, "HSE06": 1.91, "DD-RSH-CAM": 2.32}, {"member": "Zn4SeS3 (P-43m)", "r²SCAN": 1.34, "HSE06": 1.35, "DD-RSH-CAM": 1.79}, {"member": "ZnS (F-43m)", "r²SCAN": 1.65, "HSE06": 1.75, "DD-RSH-CAM": 2.3}], "agreement": {"margin": 0.05, "all methods": {"on_each_member's_sign": {"agree": 11, "disagree": 0}, "on_each_pair's_order": {"agree": 45, "disagree": 0, "too_close_to_tell": 10}}, "DD-RSH-CAM against HSE06": {"on_each_member's_sign": {"agree": 11, "disagree": 0}, "on_each_pair's_order": {"agree": 45, "disagree": 0, "too_close_to_tell": 10}, "mean_difference": 0.164, "mean_absolute_difference_as_percent_of_the_mean_size": 18.8, "mean_absolute_difference_in_changes_between_members_as_percent_of_their_mean_size": 29.9}, "r²SCAN+rVV10 against HSE06": {"on_each_member's_sign": {"agree": 8, "disagree": 0}, "on_each_pair's_order": {"agree": 25, "disagree": 0, "too_close_to_tell": 3}, "mean_difference": -0.0587, "mean_absolute_difference_as_percent_of_the_mean_size": 9.0, "mean_absolute_difference_in_changes_between_members_as_percent_of_their_mean_size": 10.4}, "r²SCAN against HSE06": {"on_each_member's_sign": {"agree": 3, "disagree": 0}, "on_each_pair's_order": {"agree": 3, "disagree": 0}, "mean_difference": -0.0733, "mean_absolute_difference_as_percent_of_the_mean_size": 4.4, "mean_absolute_difference_in_changes_between_members_as_percent_of_their_mean_size": 19.6}}}, {"quantity": "formation energy from the elements at 0 K, with the Fermi level in mid-gap, in eV", "methods_and_checks": ["The guest comes from its element at 0 K, and any atom that it replaces returns to its own, so no compound limits their chemical potentials. The Fermi level is in the middle of HSE06's gap, and each method has its own lowest charge there. The elements have r²SCAN's structures and magnetic orders in each method, but for weak moments and moves worth under 0.05 eV, and any change that r²SCAN found in a larger supercell is added in each. Unless it's noted otherwise, the r²SCAN and rev-vdW-DF2 values are VASP's, shifted by our DFT code's difference from it on single points in r²SCAN. The HSE06 value comes from the same code and supercells as its levels, with no dispersion forces. The rev-vdW-DF2 value comes from single points in VASP on r²SCAN's structures and spins, at each charge within 0.5 eV of the lowest in r²SCAN. HSE06's and rev-vdW-DF2's formation energies haven't been checked against measurements."], "members": [{"member": "MoS2 (P6_3/mmc)", "r²SCAN+rVV10": 3.48, "HSE06": 3.25, "rev-vdW-DF2": 3.4}, {"member": "MoS2 (R3m)", "r²SCAN+rVV10": 3.43, "HSE06": 3.21, "rev-vdW-DF2": 3.36}, {"member": "Ge4Se3S (P-1)", "note": "The charge in mid-gap is −2 in r²SCAN+rVV10, −2 in HSE06, −1 in rev-vdW-DF2.", "r²SCAN+rVV10": 3.33, "HSE06": 3.47, "rev-vdW-DF2": 3.36}, {"member": "WS2 (P6_3/mmc)", "note": "It has no larger supercell.", "r²SCAN+rVV10": 3.54, "HSE06": 3.34, "rev-vdW-DF2": 3.51}, {"member": "HfS2 (P-3m1)", "note": "It was also given starting structures that our other runs suggested, which other members may have lacked.", "r²SCAN+rVV10": 5.01, "HSE06": 4.71, "rev-vdW-DF2": 4.63}, {"member": "Sb2S3 (Pnma)", "note": "The charge in mid-gap is +5 in r²SCAN+rVV10, +5 in HSE06, +3 in rev-vdW-DF2.", "r²SCAN+rVV10": 1.93, "HSE06": 1.67, "rev-vdW-DF2": 1.92}, {"member": "CdS (P6_3mc)", "note": "It was also given starting structures that our other runs suggested, which other members may have lacked.", "r²SCAN+rVV10": 5.11, "HSE06": 5.05, "rev-vdW-DF2": 4.52}, {"member": "Zn4SeS3 (P-43m)", "r²SCAN": 5.86, "rev-vdW-DF2": 5.5}], "agreement": {"margin": 0.1, "all methods": {"on_each_member's_sign": {"agree": 8, "disagree": 0}, "on_each_pair's_order": {"agree": 15, "disagree": 3, "too_close_to_tell": 3}}, "r²SCAN+rVV10 against rev-vdW-DF2": {"on_each_member's_sign": {"agree": 7, "disagree": 0}, "on_each_pair's_order": {"agree": 16, "disagree": 0, "too_close_to_tell": 5}, "mean_difference": 0.161, "mean_absolute_difference_as_percent_of_the_mean_size": 4.8, "mean_absolute_difference_in_changes_between_members_as_percent_of_their_mean_size": 25.0}, "HSE06 against rev-vdW-DF2": {"on_each_member's_sign": {"agree": 7, "disagree": 0}, "on_each_pair's_order": {"agree": 15, "disagree": 2, "too_close_to_tell": 4}, "mean_difference": 0.0, "mean_absolute_difference_as_percent_of_the_mean_size": 5.8, "mean_absolute_difference_in_changes_between_members_as_percent_of_their_mean_size": 29.5}}}]}